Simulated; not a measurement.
{"formula": "Ta2NbSe2S4", "space_group": "P3m1", "property": "band gap", "method": {"name": "HSE06, without phonons or spin–orbit coupling", "program": "dft", "known_error": "In our tests HSE06 left no gap in two magnets that are measured to have one of about 1 eV or more."}, "notes": ["The calculation keeps the crystal's symmetry, so it could miss a gap that needs orbitals or charges to order, or atoms to pair.", "Spin–orbit coupling, which is left out, can open a gap in a partly filled 4d or 5d shell.", "An atomic sphere holds only a third to three quarters of a 4d or 5d ion's spin.", "The remaining notes are on the crystal's structure and ground state.", "r²SCAN+rVV10 can give a metal moments that are too large, or that the real one lacks, and can choose the wrong order."], "caution": "The crystal's structure or ground state is in some doubt; see the notes after the results.", "values": {"band_gap_eV": 0.0, "sizes_of_the_largest_moments_within_atomic_spheres_μB": {"Nb": 0.58, "Ta": 0.39}}, "structure": {"cell": {"a": 3.37, "c": 19.372}, "sites": [["Ta", "1a", 0, 0, 0], ["Ta", "1b", "1/3", "2/3", 0.3166], ["Nb", "1a", 0, 0, 0.6455], ["Se", "1b", "1/3", "2/3", 0.5576], ["Se", "1b", "1/3", "2/3", 0.7334], ["S", "1a", 0, 0, 0.2371], ["S", "1a", 0, 0, 0.3963], ["S", "1b", "1/3", "2/3", 0.0796], ["S", "1b", "1/3", "2/3", 0.9203]], "relaxed_in": "r²SCAN+rVV10", "starting_structure": "a calculated one from the Alexandria database"}, "ground_state": {"method": "r²SCAN+rVV10", "program": "dft", "energy_above_hull_meV_per_atom": 22, "band_gap_eV": 0.0, "band_gap_with_spin_orbit_eV": 0.0, "magnetic_order": "ferromagnetic", "kind_of_order_is_decided_in_this_method": false}, "notes_on_the_results": {"notes": ["It isn't counted as a half-metal in HSE06: the minority spin has a gap of 0.52 eV, but the Fermi level lies at or beyond its upper edge.", "The remaining notes are on the crystal's structure and ground state.", "The magnetic order is undecided, since the lowest states are too close to rank with confidence."]}, "run_times": {"this_property": ["HSE06 single point with band energies (9 atoms, 144 k-points, bands at 6 k-points, spin-polarised): 2.4 min on 16 vCPUs (AMD EPYC).", "HSE06 single point with band energies (9 atoms, 144 k-points, bands at 6 k-points, spin-polarised): 86 s on 32 vCPUs (AMD EPYC).", "PBEsol+U single point, 4 runs (9 atoms, 25 k-points, spin-polarised): 7 to 13 s each on 4 vCPUs (AMD EPYC), summing to 36 s.", "PBEsol+U search for the lowest filling of the orbitals (9 atoms, 25 k-points, spin-polarised, light settings): 17 s on 4 vCPUs (AMD EPYC).", "Together these used 87 vCPU-minutes."]}}